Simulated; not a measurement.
{"material": "amorphous SiO₂/largely crystalline HfO₂ with an oxide layer of 75% In and 25% Ca", "family": "dipole layers between amorphous silica and largely crystalline hafnia", "design": {"dopant": "Ca", "codopant": "In", "share": 75}, "added_cations_1e14_per_cm2": {"Ca": 1.81, "In": 5.44}, "method": "Learned potentials made this structure. NEP89 quenched the two films, and PET-MAD relaxed them, and then, with every mass set to 25 u, melted the middle of the stack at 5000 K, held it at 3200 K for 4.5 ps, cooled it to 1400 K in 9 ps and then to 100 K, and relaxed it. r²SCAN at 500 eV (PAW, Γ point, dipole correction) then relaxed it for up to 12 steps, towards 0.12 eV/Å. Atoms tagged 0 stayed where the potentials put them, and those tagged 2 moved as one body. The undoped stacks' and crystalline oxides' values were calculated beforehand in the DFT code, with the same PAW files. A threshold shift is the vacuum step of a blank, which is the same stack with a layer of HfO₂, less this stack's.", "check_against_measurements": "This method missed its check: for six elements, differences between mean shifts were 0.32 V off, where 0.25 was allowed and predicting no change gives 0.44. That supports a large change's direction, and not its size. The other quantities are unchecked. No measured shift was compared for Ca. No measured shift was compared for In.", "limits": "There is no silicon channel, gate metal or fixed charge, and the layer was put at the interface by hand. The potentials have no explicit long-range electrostatics. PET-MAD's energies favour large dipoles more than r²SCAN's do, so it probably exaggerates differences between layers. The slab's free faces can set its gap. The melt's height is fixed by an assumed volume for each oxide, which the added thickness mostly repeats.", "note": "This is one small glass. Its step scatters from glass to glass by 0.6 to 1.2 V, depending on the layer, so only the mean of many is a prediction. A state's shares are as the DFT code divides it among the atoms, and another division would give other shares.", "zero_of_the_shifts": "The blank only adds HfO₂ to HfO₂, which should shift nothing, yet its vacuum step lies 0.26 ± 0.05 V from that of the stack with no layer, for an unknown cause. So the zero of these shifts is unsure by about that much, and those from the blank were mostly more negative than the measured ones.", "threshold_shift_of_all_cells_V": {"mean": -0.485, "standard_error": 0.079, "cells": 127, "mean_from_the_stack_with_no_layer": -0.219}, "r2SCAN": {"vacuum_step_hafnia_less_silica_eV": -1.952, "slab_gap_eV": 2.611, "highest_filled_state_shares": {"Si": 0.04, "O": 0.94, "Hf": 0.0, "In": 0.0, "Ca": 0.02}, "lowest_empty_state_shares": {"Si": 0.04, "O": 0.56, "Hf": 0.02, "In": 0.36, "Ca": 0.02}, "threshold_shift_V": -0.07, "largest_force_left_eV_per_angstrom": 0.057, "dopants": {"Ca": {"effective_coordination_number": 4.93, "oxygen_bond_angstrom": 2.355, "share_of_its_oxygens_on_Si": 0.42, "share_of_its_oxygens_on_Hf": 0.42}, "In": {"effective_coordination_number": 4.82, "oxygen_bond_angstrom": 2.13, "share_of_its_oxygens_on_Si": 0.45, "share_of_its_oxygens_on_Hf": 0.5}}, "Si_O_Si_bridges": 42, "oxygens_on_one_Si": 12, "O_O_bonds": 0}, "structure_from_the_learned_potentials": {"cell_angstrom": [10.5, 10.5, 29.0], "elements": "Si O Si O Si O Si Si O O O Si O Si O O O Si O O O O Si O Si O O O O Si O O O O O O Si Si Si Si Si O O O O O Si O O O O O O O O O Si O O O Si Si O O O Si O Si O O Si Si O O Hf Hf O O Hf O Hf O O O O Hf Hf O Hf O Hf O O Hf O O O O O Hf O Hf O O O O Hf O O O O Hf O O Hf O O Hf Hf O O Hf O Hf Hf O Hf O O O Hf O O O Hf O O O O O O Hf Hf O O In Ca In Ca O O O In O In O O O O In O O In", "tags": "0101000011111101111111011001100100101110100001111000001000010100110100101212211221211221122211122111212111112212111122111222121212212212221212221111111111111111111", "positions_angstrom": [[3.743, 9.258, 7.506], [3.288, 5.627, 14.358], [0.996, 9.025, 6.665], [3.767, 1.404, 11.265], [5.669, 6.847, 7.672], [3.729, 0.395, 7.72], [1.188, 6.043, 6.345], [9.689, 3.949, 6.114], [7.17, 6.128, 17.505], [2.529, 9.942, 12.544], [7.074, 3.82, 12.947], [8.716, 1.06, 9.591], [1.544, 8.145, 10.892], [1.641, 4.417, 11.156], [6.398, 7.084, 9.097], [8.711, 6.929, 15.178], [0.66, 8.587, 16.098], [6.546, 3.72, 14.502], [0.394, 4.8, 10.194], [6.6, 0.046, 17.357], [5.269, 5.689, 12.517], [1.018, 3.937, 12.582], [3.985, 4.706, 6.467], [7.126, 9.873, 12.326], [0.982, 2.508, 13.367], [5.349, 4.508, 5.541], [6.988, 3.467, 7.375], [8.832, 2.032, 10.824], [1.16, 1.515, 12.083], [10.188, 5.199, 8.78], [9.614, 4.097, 7.741], [9.637, 9.242, 12.531], [8.946, 6.193, 9.064], [3.477, 3.138, 6.705], [2.715, 5.532, 11.655], [4.702, 2.614, 8.787], [3.714, 6.044, 12.838], [7.36, 6.515, 15.895], [4.078, 2.738, 10.296], [4.295, 1.884, 7.402], [6.196, 4.582, 11.789], [2.595, 9.152, 6.357], [4.532, 5.652, 7.717], [8.241, 4.316, 5.409], [0.747, 9.041, 8.275], [2.604, 3.421, 10.266], [2.16, 8.352, 12.412], [8.015, 7.658, 11.097], [1.265, 7.81, 13.658], [8.18, 1.117, 6.37], [0.695, 7.567, 5.998], [9.844, 1.242, 8.38], [0.072, 10.287, 6.176], [0.232, 5.026, 5.528], [1.85, 0.071, 10.026], [2.716, 5.594, 5.942], [6.854, 4.629, 6.223], [5.634, 1.477, 6.59], [7.288, 1.22, 8.781], [5.205, 3.501, 11.137], [9.772, 1.103, 6.728], [8.39, 9.189, 11.509], [5.046, 8.304, 7.17], [3.22, 8.6, 8.899], [7.203, 5.208, 10.733], [7.662, 6.564, 9.975], [6.85, 6.189, 6.733], [1.777, 9.026, 9.533], [0.929, 5.877, 7.956], [10.278, 2.436, 5.93], [2.315, 0.626, 11.45], [7.044, 1.832, 7.285], [1.188, 3.15, 18.056], [3.052, 3.199, 21.579], [7.995, 3.071, 19.405], [1.804, 6.69, 23.165], [5.907, 4.945, 23.589], [1.692, 6.898, 17.881], [2.823, 10.216, 19.521], [0.657, 4.941, 23.592], [1.804, 3.193, 23.165], [4.179, 1.605, 19.724], [8.302, 3.192, 21.579], [9.427, 1.49, 19.996], [9.068, 2.489, 17.663], [9.715, 8.441, 22.061], [7.054, 3.193, 23.166], [4.23, 4.936, 19.985], [2.733, 3.269, 19.496], [0.659, 8.441, 23.585], [4.466, 8.445, 22.061], [5.581, 10.194, 21.775], [1.74, 5.092, 19.648], [5.526, 4.923, 18.385], [4.527, 6.666, 18.084], [0.659, 1.443, 23.588], [8.301, 6.696, 21.578], [9.362, 8.446, 19.886], [9.467, 4.785, 19.62], [5.213, 8.487, 17.496], [3.1, 4.946, 23.537], [8.201, 6.636, 19.349], [0.33, 6.689, 21.775], [6.474, 3.172, 17.896], [4.177, 8.501, 19.924], [9.361, 10.234, 17.944], [5.244, 1.503, 17.948], [1.642, 8.543, 19.693], [0.332, 3.193, 21.775], [3.05, 10.192, 21.577], [9.676, 6.772, 17.958], [9.716, 4.941, 22.062], [6.34, 7.838, 15.775], [6.957, 4.944, 19.774], [0.21, 1.43, 18.477], [1.682, 1.467, 19.896], [8.351, 1.446, 23.537], [1.802, 10.191, 23.162], [7.905, 10.068, 19.393], [1.428, 5.02, 16.196], [4.146, 10.165, 17.966], [9.716, 1.444, 22.061], [5.908, 1.443, 23.59], [7.052, 6.694, 23.164], [0.522, 5.166, 18.06], [3.101, 8.443, 23.536], [2.982, 6.837, 19.489], [3.1, 1.445, 23.53], [6.902, 8.346, 18.995], [8.348, 4.944, 23.534], [4.466, 4.944, 22.062], [3.88, 3.75, 17.803], [8.351, 8.444, 23.537], [8.3, 10.195, 21.58], [0.284, 8.531, 18.146], [5.58, 3.194, 21.777], [3.051, 6.694, 21.578], [5.909, 8.446, 23.588], [6.894, 1.318, 19.589], [0.328, 10.192, 21.775], [3.649, 8.258, 16.248], [4.468, 1.443, 22.06], [7.054, 10.194, 23.166], [5.58, 6.695, 21.774], [4.722, 10.171, 14.435], [3.067, 3.771, 15.757], [2.747, 10.224, 15.964], [9.843, 8.545, 14.456], [8.51, 1.548, 12.9], [10.201, 2.164, 14.222], [1.451, 10.395, 17.9], [2.374, 2.337, 14.283], [4.388, 1.576, 14.103], [6.76, 5.115, 15.28], [6.55, 9.344, 14.233], [4.922, 3.509, 14.416], [4.044, 1.716, 16.282], [7.187, 2.321, 14.986], [8.729, 9.997, 10.144], [8.224, 1.089, 16.339], [3.613, 7.654, 12.656], [8.389, 10.117, 14.922], [2.115, 6.976, 15.567]]}, "structure_after_r2SCAN": {"cell_angstrom": [10.5, 10.5, 29.0], "elements": "Si O Si O Si O Si Si O O O Si O Si O O O Si O O O O Si O Si O O O O Si O O O O O O Si Si Si Si Si O O O O O Si O O O O O O O O O Si O O O Si Si O O O Si O Si O O Si Si O O Hf Hf O O Hf O Hf O O O O Hf Hf O Hf O Hf O O Hf O O O O O Hf O Hf O O O O Hf O O O O Hf O O Hf O O Hf Hf O O Hf O Hf Hf O Hf O O O Hf O O O Hf O O O O O O Hf Hf O O In Ca In Ca O O O In O In O O O O In O O In", "tags": "0101000011111101111111011001100100101110100001111000001000010100110100101212211221211221122211122111212111112212111122111222121212212212221212221111111111111111111", "positions_angstrom": [[3.743, 9.258, 7.506], [3.453, 5.79, 14.225], [0.996, 9.025, 6.665], [3.72, 1.416, 11.322], [5.669, 6.847, 7.672], [3.729, 0.395, 7.72], [1.188, 6.043, 6.345], [9.689, 3.949, 6.114], [7.269, 6.35, 17.228], [2.406, 9.95, 12.548], [7.175, 3.962, 12.807], [8.716, 0.979, 9.54], [1.501, 8.141, 10.818], [1.635, 4.425, 11.141], [6.398, 7.084, 9.097], [8.698, 7.03, 14.842], [0.715, 8.865, 15.799], [6.565, 3.851, 14.317], [0.382, 4.786, 10.19], [6.733, 0.24, 17.093], [5.318, 5.801, 12.259], [1.008, 3.961, 12.574], [3.985, 4.706, 6.467], [7.124, 9.903, 12.093], [0.954, 2.53, 13.348], [5.349, 4.508, 5.541], [6.988, 3.467, 7.375], [8.869, 1.895, 10.802], [1.08, 1.536, 12.058], [10.188, 5.199, 8.78], [9.614, 4.097, 7.741], [9.661, 9.338, 12.323], [8.946, 6.193, 9.064], [3.477, 3.138, 6.705], [2.722, 5.542, 11.592], [4.702, 2.614, 8.787], [3.785, 6.133, 12.671], [7.368, 6.669, 15.616], [4.062, 2.723, 10.292], [4.295, 1.884, 7.402], [6.212, 4.596, 11.653], [2.595, 9.152, 6.357], [4.532, 5.652, 7.717], [8.241, 4.316, 5.409], [0.747, 9.041, 8.275], [2.592, 3.407, 10.268], [2.136, 8.352, 12.307], [8.01, 7.589, 11.111], [1.234, 7.714, 13.481], [8.18, 1.117, 6.37], [0.695, 7.567, 5.998], [9.844, 1.242, 8.38], [0.072, 10.287, 6.176], [0.232, 5.026, 5.528], [1.862, 0.088, 10.01], [2.716, 5.594, 5.942], [6.854, 4.629, 6.223], [5.634, 1.477, 6.59], [7.288, 1.22, 8.781], [5.198, 3.44, 11.168], [9.772, 1.103, 6.728], [8.39, 9.16, 11.344], [5.046, 8.304, 7.17], [3.22, 8.6, 8.899], [7.191, 5.108, 10.525], [7.656, 6.538, 9.943], [6.85, 6.189, 6.733], [1.778, 9.046, 9.505], [0.929, 5.877, 7.956], [10.278, 2.436, 5.93], [2.245, 0.641, 11.453], [7.044, 1.832, 7.285], [1.281, 3.411, 17.731], [3.142, 3.482, 21.23], [8.076, 3.342, 19.07], [1.893, 6.974, 22.816], [5.996, 5.228, 23.24], [1.761, 7.143, 17.552], [2.904, 10.498, 19.179], [0.747, 5.225, 23.243], [1.894, 3.476, 22.816], [4.274, 1.885, 19.383], [8.391, 3.476, 21.23], [9.519, 1.76, 19.658], [9.152, 2.762, 17.339], [9.805, 8.724, 21.712], [7.143, 3.477, 22.817], [4.31, 5.201, 19.653], [2.826, 3.542, 19.156], [0.749, 8.725, 23.237], [4.556, 8.728, 21.712], [5.67, 10.478, 21.427], [1.814, 5.357, 19.318], [5.614, 5.183, 18.062], [4.604, 6.916, 17.769], [0.748, 1.727, 23.239], [8.39, 6.979, 21.23], [9.456, 8.742, 19.546], [9.548, 5.04, 19.287], [5.267, 8.75, 17.242], [3.19, 5.23, 23.188], [8.275, 6.902, 19.028], [0.419, 6.973, 21.427], [6.541, 3.432, 17.61], [4.277, 8.771, 19.552], [9.456, 10.503, 17.599], [5.388, 1.716, 17.63], [1.743, 8.805, 19.354], [0.421, 3.477, 21.426], [3.14, 10.476, 21.229], [9.753, 7.044, 17.643], [9.806, 5.224, 21.713], [6.349, 7.985, 15.512], [7.032, 5.216, 19.474], [0.309, 1.709, 18.151], [1.767, 1.74, 19.572], [8.44, 1.73, 23.188], [1.892, 10.475, 22.814], [7.993, 10.329, 19.05], [1.448, 5.226, 15.886], [4.228, 10.441, 17.643], [9.806, 1.727, 21.712], [5.998, 1.726, 23.242], [7.142, 6.977, 22.815], [0.577, 5.412, 17.742], [3.19, 8.727, 23.187], [3.061, 7.087, 19.148], [3.19, 1.728, 23.182], [6.993, 8.582, 18.697], [8.437, 5.228, 23.185], [4.556, 5.228, 21.713], [3.93, 4.075, 17.468], [8.441, 8.727, 23.188], [8.39, 10.478, 21.231], [0.367, 8.8, 17.831], [5.67, 3.477, 21.428], [3.141, 6.977, 21.23], [5.999, 8.729, 23.239], [6.993, 1.576, 19.271], [0.417, 10.476, 21.426], [3.695, 8.52, 15.991], [4.558, 1.727, 21.711], [7.144, 10.477, 22.817], [5.669, 6.979, 21.425], [4.766, 10.356, 14.164], [3.117, 3.961, 15.497], [2.799, 10.49, 15.636], [9.866, 8.639, 14.233], [8.535, 1.454, 12.814], [10.189, 2.156, 14.24], [1.535, 10.665, 17.578], [2.375, 2.358, 14.194], [4.469, 1.755, 13.8], [6.715, 5.246, 15.112], [6.546, 9.434, 13.99], [4.95, 3.684, 14.089], [4.198, 1.968, 16.0], [7.135, 2.428, 14.816], [8.702, 9.872, 9.928], [8.413, 1.274, 16.017], [3.634, 7.739, 12.472], [8.392, 10.236, 14.649], [2.218, 7.173, 15.353]]}, "run_times": ["melt and quench of 2 cells with the learned potential PET-MAD, 64 runs (163 atoms): 2,152 to 5,158 s each on 4 vCPUs (AMD EPYC, Intel Xeon).", "r²SCAN relaxation, 127 runs (163 atoms): 127 to 1,056 s each on 16 vCPUs (AMD EPYC, Intel Xeon).", "HSE06 single point, 4 runs (163 atoms): 449 to 488 s each on 16 vCPUs (AMD EPYC)."]}